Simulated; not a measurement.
{"what": "Modifying a surface, as before an etch: added HCl, on bare wurtzite ZnO(10-10)", "coverage": "12 HCl molecules in the cell, which is 8.9 per nm², or 3/2 for each (1×1) cell of the unreconstructed face", "series": "The coverage changes, through 1, 2, 4, 6, 8 and 12 in the cell.", "method": "Plane-wave PAW DFT in our DFT code, with a smooth cutoff centred on 570 eV, a Γ-centred 2×2 mesh, a dipole correction, and Gaussian smearing of 0.02 eV, extrapolated to zero. Slabs and gases were relaxed in r²SCAN+rVV10. RPBE, rev-vdW-DF2 and HSE06 are single points on the r²SCAN+rVV10 structures and lattice, and of those only rev-vdW-DF2 has dispersion. The cell keeps the untreated lattice, so a modified layer can be strained. Energies have no zero-point, thermal or spin–orbit terms, and none is a barrier. Each slab's energy had a search for lower electronic states, spin-polarised ones included (a lighter one in HSE06). Each gas is the lowest of a few shapes, in each functional's own lowest spin, which needn't be the measured ground state.", "starting_surface": "Zn₆₄O₆₄, over 134.1 Å². The slab was cut from the bulk crystal, with 4 bilayers, of which the lowest 2 are held. Its back is bare and relaxed.", "search": "Basin hopping with short anneals, on the learned potentials PET-MAD-XS and PET-MAD-S (1.6), which have no spin, tried 22,237 structures, with the added atoms on the surface, in its bonds and beneath it. From the lowest, 400 more were tried on another learned potential. The lowest structures with other added elements were also tried here, first on a learned potential. The surface's own atoms could move, but none was added or lost. A structure didn't count if a molecule had come off (but for a hydride that hydrogen bonds hold), if two like added atoms had bonded, if one lay among the held atoms, or if it stood over 6 Å above the starting top. DFT calculated 20 of them and relaxed 15, with PET-MAD-S choosing the optimiser's steps. The lowest in this cell needn't be the real surface's form, nor one that it can reach.", "known_errors": "This surface's values haven't been checked against measurements. On elemental metals, r²SCAN+rVV10 overbound 14 measured adatoms by a mean 12% of their bonds (0.41 eV), and RPBE erred by 5%. Against nine measured enthalpies of reactions among main-group gases, the bare electronic energies were off by a mean 2% (0.16 eV) in r²SCAN+rVV10, 8% in RPBE, 5% in rev-vdW-DF2 and 2% in HSE06. Against four of tungsten's fluorides, which also lack spin–orbit coupling, r²SCAN+rVV10 overbound by a mean 7% (0.9 eV). Removal energies haven't been checked against measurements, and aren't etch rates. They can jump by several eV between coverages, with how well the hole heals. Of about 1,600 whose remaining atoms another calculation also reached, a fifth were over 10% lower with the rest in its lowest known form. RPBE's removal energies can be far below the others'. In one test each on Si, TiN and HfO₂, relaxing the slabs in RPBE at its own volume raised them by 1, 5 and 19% (up to 0.65 eV), which closed under a fifth of that difference. A second search, twice as hard and from another seed, ended over 0.05 eV a cell above or below the first in 3 of 78 plain overlayers, and in 33 of 76 rebuilt layers. Those 33 differed by a median 3% of the mean reaction energy (0.04 eV), and four by over 10%. On the same structures and one k-point, VASP differed from our DFT code by a mean 0.7% in both 173 reaction energies (0.01 eV) and 100 removal energies (0.03 eV). Lower structures can still have been missed. A rebuilt layer's shift of levels depends on the structure that its search ended in, which all the methods share. In 76 such layers a second search moved it by a mean 22% (0.24 eV) in r²SCAN+rVV10, and by up to 2 eV, with a change of sign. It moved 78 plain overlayers' shifts by a mean 4%, and seven of those by 0.05 to 0.5 eV.", "lowest_structure_in_r²SCAN+rVV10": "Back bonds broken in the cell: 12. Added atoms that lie beneath a neighbour, other than H on N, O or a halogen: 8. Atoms other than H, N, O, S and halogens that lie over 1.2 Å from the starting places that they best match: 4 Zn (up to 6.4 Å; 4 lifted by over 1.5 Å, and at most 4.2). Still whole: 0 of the 12 HCl. New bonds among the surface's own atoms: 1 Zn–O.", "reaction_energies_eV (negative is downhill)": [{"reaction": "HCl(g) → HCl(surface, split or whole)", "mean_from_the_starting_surface": {"r²SCAN+rVV10": -1.75, "RPBE": -1.28, "rev-vdW-DF2": -1.58, "HSE06": -1.61}, "methods_on_its_sign": "they agree", "mean_from_8_to_12_in_the_cell": {"r²SCAN+rVV10": -1.17, "RPBE": -1.1, "rev-vdW-DF2": -1.13, "HSE06": -1.29}}], "taking_off_an_atom": {"about": "The energy to take one atom of the surface into the gas, alone or with ligands from within 5 Å. PET-MAD-S ranked up to 12 unlike atoms that have enough within that reach, mostly with only their own and the nearest others, and DFT relaxed what the easiest of those left behind. That had no further search, so each value is an upper bound on its reaction's energy in this cell. A lone atom was taken from a modified site. Bonds and moves are net changes, since a like atom can drop into the hole. Only these products were tried.", "from_this_surface": [{"leaves_as": "ZnCl₂(g)", "its_unpaired_electrons_in_r²SCAN+rVV10": 0, "energy_eV": {"r²SCAN+rVV10": 2.09, "RPBE": 0.77, "rev-vdW-DF2": 1.66, "HSE06": 1.46}, "methods_on_the_sign": "they agree", "bonds_cut": {"Zn–Cl": 3}, "net_bonds_gained_by_the_rest": {"Zn–Cl": 1}, "its_ligands": "It had 2 of its 2 ligands already.", "atoms_tried": 4, "largest_move_of_the_rest_Å": 2.88}, {"leaves_as": "H₂O(g)", "its_unpaired_electrons_in_r²SCAN+rVV10": 0, "energy_eV": {"r²SCAN+rVV10": 1.68, "RPBE": 0.84, "rev-vdW-DF2": 1.45, "HSE06": 1.34}, "methods_on_the_sign": "they agree", "bonds_cut": {"Zn–O": 3, "O–H": 1}, "net_bonds_gained_by_the_rest": {"Zn–Cl": 3, "Zn–O": -1}, "its_ligands": "It had 1 of its 2 ligands, and took 1 from other atoms.", "atoms_tried": 12, "largest_move_of_the_rest_Å": 2.67}]}, "the_modified_layer": {"about": "All in r²SCAN+rVV10, as means over each group. For the surface's own atoms, two numbers are the values before and after the modification. Bonds are judged by distance. A back bond joins two of the starting surface's atoms, other than H and terminal groups, and counts as broken once it's 25% longer or another atom has gone into it. ICOHP (more negative for a stronger covalent bond, and not a bond energy) and the bond order ICOBI come from our DFT code's own, still provisional projection, and compare only between bonds of the same elements. Bader's charges are left out where their basins are in doubt. Löwdin's depend on the projection, and show only trends.", "added_atoms": [{"atoms": "4 Cl, bonded to 2 Zn", "height_over_those_Å": 1.34, "Bader_charge_e": -0.59, "Löwdin_charge_e": -0.59, "Cl–Zn": {"length_Å": 2.27, "ICOHP_eV": -1.79, "ICOBI": 0.26}}, {"atoms": "4 Cl, bonded to 1 Zn, with at least one of those over 0.6 Å above it", "height_over_those_Å": -1.05, "Bader_charge_e": -0.64, "Löwdin_charge_e": -0.58, "Cl–Zn": {"length_Å": 2.212, "ICOHP_eV": -2.17, "ICOBI": 0.34}}, {"atoms": "4 Cl, bonded to 2 Zn, with at least one of those over 0.6 Å above it", "height_over_those_Å": 0.19, "Bader_charge_e": -0.64, "Löwdin_charge_e": -0.61, "Cl–Zn": {"length_Å": 2.323, "range_Å": [2.27, 2.38], "ICOHP_eV": -1.62, "ICOBI": 0.23}}, {"atoms": "12 H, bonded to 1 O", "height_over_those_Å": 0.79, "Bader_charge_e": 0.61, "Löwdin_charge_e": 0.39, "H–O": {"length_Å": 0.976, "ICOHP_eV": -9.25, "ICOBI": 0.75}}], "lowest_and_highest_added_atom_over_the_starting_top_Å": [-0.65, 5.15], "mean_distance_to_the_nearest_like_added_atom_Å": {"Cl": 3.45, "H": 2.85}, "the_surface's_atoms": [{"atoms": "12 O, bonded to 1 H of the added atoms", "rise_Å": -0.04, "Bader_charge_e": [-1.25, -1.26], "change_of_Löwdin_charge_e": 0.25, "back_bonds_an_atom": {"before": 3.3, "kept": 2.3, "broken": 1.0, "new": {"Zn": 0.1}}, "kept_back_bonds": {"to": "Zn", "length_Å": [1.922, 1.968], "ICOHP_eV": [-2.33, -2.0], "ICOBI": [0.297, 0.242]}}, {"atoms": "4 Zn, bonded to 1 Cl of the added atoms", "rise_Å": 0.38, "Bader_charge_e": [1.24, 1.29], "change_of_Löwdin_charge_e": 0.0, "back_bonds_an_atom": {"before": 3.0, "kept": 3.0, "new": {"O": 0.2}}, "kept_back_bonds": {"to": "O", "length_Å": [1.888, 1.995], "ICOHP_eV": [-2.41, -1.88], "ICOBI": [0.328, 0.235]}}, {"atoms": "4 lifted Zn, bonded to 4 Cl of the added atoms", "rise_Å": 4.05, "Bader_charge_e": [1.24, 1.18], "change_of_Löwdin_charge_e": -0.06, "back_bonds_an_atom": {"before": 3.0, "kept": 0.0, "broken": 3.0}}], "broken_back_bonds_in_the_cell": 12}, "levels_eV": {"about": "The edges are the highest filled and lowest empty levels on the mesh, from the vacuum over the top face. The whole slab's are often states of its untreated back, so the upper half's take only levels with a third or more of their weight above about the starting slab's middle, and can jump by 1 eV or more as a level crosses that share. They are a thin slab's, which may be surface states, and aren't the bulk's ionisation energy or electron affinity.", "edges": {"r²SCAN+rVV10": {"before": {"whole_slab": [-5.91, -4.65], "upper_half": [-5.91, -4.65]}, "after": {"whole_slab": [-7.34, -5.95], "upper_half": [-7.82, -5.95]}}, "HSE06": {"before": {"whole_slab": [-6.7, -4.17], "upper_half": [-6.7, -4.17]}, "after": {"whole_slab": [-8.28, -5.59], "upper_half": [-8.69, -5.59]}}}, "rise_of_the_vacuum_level_over_the_held_atoms'_potential": {"r²SCAN+rVV10": 1.4, "RPBE": 1.47, "rev-vdW-DF2": 1.28, "HSE06": 1.55}}, "other_structures": {"others_that_r²SCAN+rVV10_relaxed_to_within_0.01_to_0.2_eV_a_cell": 4, "some_with_other_sites_or_bonds (which needn't be the next lowest)": [{"r²SCAN+rVV10_energy_above_this_one_eV_a_cell": 0.34, "added_atoms": "12 H bonded to 1 O; 4 Cl bonded to 2 Zn; 4 Cl bonded to 2 Zn, with at least one of those over 0.6 Å above it; 3 Cl bonded to 1 Zn, with at least one of those over 0.6 Å above it; 1 Cl bonded to 1 Zn. Broken bonds of the surface's own: 12."}, {"r²SCAN+rVV10_energy_above_this_one_eV_a_cell": 2.57, "added_atoms": "8 Cl bonded to 2 Zn; 8 H bonded to 1 O; 4 Cl bonded to 1 H; 4 H bonded to 1 Cl. Broken bonds of the surface's own: 0."}]}, "structure": {"about": "Relaxed in r²SCAN+rVV10, in Cartesian Å, and without its 64 deepest atoms.", "cell": [[12.903, 0.0, 0.0], [0.0, 10.392, 0.0], [0.0, 0.0, 29.0]], "added": ["Cl 5.50 1.90 16.47", "Cl 8.94 1.79 16.36", "Cl 2.45 3.51 16.34", "Cl 11.89 3.52 16.29", "Cl 7.03 9.48 14.20", "Cl 4.73 5.17 14.13", "Cl 9.72 5.06 13.86", "Cl 0.65 5.77 13.68", "Cl 0.80 2.10 13.45", "Cl 7.19 2.66 13.43", "Cl 4.04 1.57 13.33", "Cl 10.48 1.50 13.30", "H 7.93 9.93 12.30", "H 1.54 9.76 12.27", "H 4.89 4.71 12.26", "H 11.26 4.78 12.24", "H 4.84 9.55 12.19", "H 11.20 9.63 12.18", "H 1.60 4.82 12.17", "H 8.24 4.59 12.17", "H 0.76 7.54 10.85", "H 10.40 7.56 10.83", "H 4.01 7.60 10.83", "H 7.57 7.31 10.66"], "others": ["Zn 7.15 1.06 15.14", "Zn 4.30 3.20 15.05", "Zn 10.08 3.15 14.96", "Zn 0.74 3.95 14.94", "O 8.01 10.29 11.39", "Zn 11.24 2.43 11.36", "Zn 4.78 2.41 11.36", "Zn 1.57 2.42 11.35", "Zn 8.01 2.18 11.34", "O 11.36 4.45 11.32", "O 1.54 9.70 11.31", "O 4.90 4.42 11.30", "O 1.72 4.44 11.26", "O 4.77 9.51 11.23", "O 11.22 9.53 11.22", "O 8.15 4.37 11.22", "Zn 3.17 10.28 10.44", "Zn 12.82 10.28 10.42", "Zn 0.07 5.20 10.42", "Zn 6.52 5.14 10.42", "Zn 6.34 10.25 10.41", "Zn 3.32 5.21 10.39", "Zn 9.67 10.32 10.39", "Zn 9.74 5.17 10.39", "O 12.83 1.89 10.38", "O 3.14 1.88 10.36", "O 6.32 1.88 10.34", "O 9.69 7.11 10.33", "O 6.70 7.06 10.32", "O 9.66 1.93 10.32", "O 3.35 7.11 10.30", "O 0.09 7.10 10.30", "O 0.00 4.53 8.58", "O 3.23 4.53 8.56", "O 6.45 4.53 8.55", "O 3.21 9.75 8.55", "O 12.89 9.75 8.54", "O 9.69 4.55 8.54", "O 6.44 9.71 8.53", "O 9.66 9.73 8.53", "Zn 12.87 2.55 8.52", "Zn 3.20 2.55 8.51", "Zn 6.42 2.55 8.51", "Zn 6.47 7.74 8.50", "Zn 9.65 2.57 8.48", "Zn 0.03 7.79 8.48", "Zn 3.24 7.78 8.48", "Zn 9.70 7.76 8.48", "Zn 1.62 5.16 7.63", "Zn 4.83 10.37 7.62", "Zn 8.06 5.17 7.62", "Zn 4.84 5.17 7.62", "Zn 8.05 10.37 7.62", "Zn 1.61 10.38 7.62", "Zn 11.31 5.17 7.62", "Zn 11.28 10.38 7.62", "O 1.58 1.96 7.57", "O 8.04 1.95 7.56", "O 11.33 7.14 7.56", "O 4.87 7.13 7.56", "O 11.27 1.95 7.56", "O 4.81 1.94 7.56", "O 1.64 7.13 7.55", "O 8.10 7.13 7.55"]}, "beyond_DFT": {"method": "The RPA is exact exchange and the random-phase approximation's correlation on PBEsol's orbitals, in our DFT code, as single points without spin on the r²SCAN+rVV10 structures, and rSE adds renormalised single excitations. The slabs have one shifted k-point, or 2×2 where that needed a large correction, and 10 Å or more of vacuum, and the response a cutoff of 200 eV, with our DFT code's own corrections for the mesh and that cutoff. A 2×2 mesh moved three such energies by at most 2%, and six with large corrections by 1 to 22% (about 0.02 eV at most). 400 eV moved three on Si(100) by about 1%. These values haven't been checked against measurements.", "k_mesh": "1×1", "reaction": "HCl(g) → HCl(surface, split or whole)", "mean_from_the_starting_surface_eV": {"RPA": -1.57, "RPA+rSE": -1.53}}, "run_times": ["r²SCAN+rVV10 relaxation of the starting surface in our DFT code, with other functionals' single points (128 atoms): 846 s on 16 vCPUs (AMD EPYC).", "r²SCAN+rVV10 relaxations of a gas in our DFT code, with other functionals' single points, 3 runs (2 to 3 atoms): 291 to 800 s each on 8 vCPUs (AMD EPYC).", "relaxations with the treatment undone, on the learned potential PET-MAD-S (1.6): 23 s on 16 vCPUs (AMD EPYC).", "HSE06 single points in our DFT code, from r²SCAN+rVV10's states (128 atoms): 46 s on one H200.", "basin hopping on the learned potentials PET-MAD-XS and PET-MAD-S (1.6), 2 runs (152 atoms): 5,754 to 6,504 s each on 16 vCPUs (Intel Xeon).", "random changes to structures, with no calculation, 2 runs: 8 s each on 4 vCPUs (Intel Xeon).", "relaxations with a learned potential, and not DFT, 3 runs (152 atoms): 3 to 41 s each on one shared H100.", "r²SCAN+rVV10 relaxations of a coverage's candidates in our DFT code, with other functionals' single points (152 atoms): 4,222 s on 16 vCPUs (AMD EPYC).", "r²SCAN+rVV10 relaxations of the surfaces that products leave behind, in our DFT code, with other functionals' single points (149 atoms): 5,431 s on 16 vCPUs (Intel Xeon).", "HSE06 single points in our DFT code, from r²SCAN+rVV10's states (152 atoms): 7,944 s on 32 vCPUs (Intel Xeon).", "the RPA on PBEsol's orbitals, in our DFT code, 3 runs (2 to 152 atoms): 12 to 97 s each on one H100."]}